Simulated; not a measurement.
{"formula": "Ba2ZnO2F2", "space_group": "I4/mmm", "property": "Bader charges", "method": {"name": "r²SCAN, with Bader's analysis of the density", "program": "our DFT code", "known_error": "In our tests on over 100 crystals, our DFT code's and VASP's mean charges of an element differed by 0.01 e in the median, and by about 0.3 e at most, in perchlorates, where our DFT code's match a calculation with all the electrons."}, "notes": ["A Bader charge is not an oxidation state: in a salt it's usually smaller, and in an alloy it also counts how the atoms share the space.", "Our own script averages the atoms' charges, and gives any maximum of the density on a bond between two like atoms of a non-metal or metalloid to those atoms.", "The remaining notes are on the crystal's structure and ground state.", "The gap of an oxide of Zn, Cd, In or tetravalent Sn in r²SCAN is often half the real one."], "values": {"mean_charges_e": {"Ba": 1.6, "Zn": 1.3, "O": -1.38, "F": -0.87}, "mean_basin_volumes_Å3": {"Ba": 23.8, "Zn": 9.3, "O": 12.6, "F": 16.3}}, "structure": {"cell": {"a": 4.046, "c": 14.025}, "sites": [["Ba", "4e", 0, 0, 0.3725], ["Zn", "2a", 0, 0, 0], ["O", "4c", 0, 0.5, 0], ["F", "4e", 0, 0, 0.1774]], "relaxed_in": "r²SCAN", "starting_structure": "a calculated one from the Alexandria database"}, "ground_state": {"method": "r²SCAN", "program": "our DFT code", "energy_above_hull_meV_per_atom": 66, "magnetic_order": "none"}, "run_times": {"this_property": ["Our DFT code, r²SCAN single point with Bader charges (7 atoms, 400 k-points): 9 s on 4 vCPUs (AMD EPYC)."]}}